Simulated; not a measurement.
{"formula": "CaLaCuTe2Se", "space_group": "Cmcm", "property": "effective masses", "method": {"name": "r²SCAN+rVV10 without spin–orbit coupling or phonons, as the bare bands' conductivity masses, averaged over each edge's carriers at 300 K", "program": "The DFT code and BoltzTraP2 26.3.1", "known_error": "In our tests against HSE06 with spin–orbit coupling, r²SCAN's mean masses were 8% off for the electrons of 12 semiconductors and 13% off for the holes of nine, which were mostly too light."}, "notes": ["A carrier's mass is the harmonic mean over directions.", "The distance to the next band is the least at one k-point, among the states within 0.1 eV of the edge.", "Spin–orbit coupling on its heavy atoms can change the masses markedly.", "Coordinates of k are in the reciprocal axes of the conventional cell.", "The remaining notes are on the crystal's structure and ground state.", "r²SCAN+rVV10 puts Cu's and Ag's filled d levels too high, so such a compound's gap is typically 0.6 to 1.1 eV too narrow, and can close."], "values": {"electron_mass_mₑ": 0.69, "electron_masses_by_direction_mₑ": {"along a": 0.39, "along c": 1.1, "along b": 1.2}, "electron_density_of_states_mass_mₑ": 0.9, "effective_density_of_conduction_states_at_300_K_per_cm3": 2.2e+19, "conduction_bottom_at": "zone-boundary point k = (0, 1, 0)", "distance_to_the_next_conduction_band_eV": 0.23, "hole_mass_mₑ": 0.81, "hole_masses_by_direction_mₑ": {"along c": 0.53, "along a": 0.94, "along b": 1.3}, "hole_density_of_states_mass_mₑ": 0.78, "effective_density_of_valence_states_at_300_K_per_cm3": 1.7e+19, "valence_top_at": "Γ", "distance_to_the_next_valence_band_eV": 0.08}, "structure": {"cell": {"a": 4.265, "b": 13.949, "c": 11.228}, "sites": [["Ca", "4c", 0, 0.2677, 0.25], ["La", "4a", 0, 0, 0], ["Cu", "4c", 0, 0.5245, 0.25], ["Te", "8f", 0, 0.3461, 0.5806], ["Se", "4c", 0, 0.9223, 0.25]], "relaxed_in": "r²SCAN+rVV10", "starting_structure": "a calculated one from the Open Quantum Materials Database"}, "ground_state": {"method": "r²SCAN+rVV10", "program": "dft", "energy_above_hull_meV_per_atom": 106, "magnetic_order": "none"}, "run_times": {"this_property": ["r²SCAN+rVV10 single point with band energies, 6 runs (12 atoms, 80 k-points): from 9 s (bands at 42 k-points) to 29 s (bands at 320 k-points) on 16 vCPUs (AMD EPYC), summing to 1.9 min.", "BoltzTraP2, band interpolation and Boltzmann transport (12 atoms, 6 bands, 511 irreducible k-points): 22 s on 4 vCPUs (AMD EPYC).", "Together these used 33 vCPU-minutes."]}}